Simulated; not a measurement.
{"formula": "AgGaAl", "space_group": "P3m1", "property": "optical response and colour of a metal", "method": {"name": "r²SCAN", "program": "dft", "known_error": "In our tests on 21 metals, its reflectance near 633 nm missed the measured one by 4 percentage points in the median, but by 19 to 28 in copper, TiN and AuAl₂, and in an earlier test by 38 in VN."}, "notes": ["The spectrum is that of independent particles, without local fields or spin–orbit coupling. The free electrons' damping isn't calculated, but taken as 0.1 eV. The transitions between bands are smeared by 0.1 eV, and their lifetimes, which would smooth peaks and dips, are left out.", "A reflectance is a flat surface's at normal incidence, and the colour is that of its mirror reflection in daylight. They and ε are means over polarisations. The film is free-standing and has that mean ε, and the sunlight is AM1.5G. The sphere is far smaller than the wavelength, and a value for a range is a mean over photon energy. The dip is the lowest clear local minimum from 390 to 750 nm, and its place is only rough.", "r²SCAN puts the filled d bands of Ag too high, so any transitions from them begin too low, in a true metal by some tenths of an eV.", "The lowest plasmon is taken as the first energy at which ε₁ rises through zero with an ε₂ under 2, or under 5 if that zero is sharp. The strongest peak of energy loss can lie far higher. Over 8 eV ε₁ often grazes zero, so the plasmon can be many eV wide, and another zero could have counted. Its energy hasn't been tested against measurement."], "values": {"unscreened_plasma_energy_of_free_electrons_eV": 7.71, "least_unscreened_plasma_energy_over_polarisations_eV": 5.7, "polarisation_of_plasmon_and_onset": "across c", "lowest_plasmon_eV": 12.38, "interband_onset_eV": null, "reflectance_percent": {"450 nm": 79, "550 nm": 76, "633 nm": 78, "650 nm": 78}, "permittivity_at_633_nm": {"ε1": -20, "ε2": 26}, "dip_in_reflectance": {"wavelength_nm": 520, "reflectance_percent": 76}, "interband_ε2": {"0.5 eV": 109, "0.75 eV": 79, "1 eV": 76, "1.25 eV": 62, "1.5 eV": 36, "2 eV": 25, "3 eV": 13, "5 eV": 2.7}, "plasmonic_quality_−ε1/ε2_at_633_nm": 0.77, "colour_CIELAB": {"L*": 90, "a*": 2, "b*": -2, "C*": 3}, "sunlight_absorbed_by_an_opaque_piece_percent": 21, "daylight_through_a_10_nm_film_percent": 13, "width_of_hyperbolic_range_eV": 0.0, "absorption_of_a_small_sphere_in_water_um2_per_um3": {"400 to 700 nm": 6.1, "700 to 1350 nm": 1.9}, "mean_interband_ε2_from_800_to_2500_nm": 72}, "structure": {"cell": {"a": 3.003, "c": 6.401}, "sites": [["Ag", "1a", 0, 0, 0], ["Ga", "1b", "1/3", "2/3", 0.3387], ["Al", "1c", "2/3", "1/3", 0.6719]], "relaxed_in": "r²SCAN", "starting_structure": "a calculated one from the Alexandria database"}, "ground_state": {"method": "r²SCAN", "program": "dft", "energy_above_hull_meV_per_atom": 35, "magnetic_order": "none"}, "notes_on_the_results": {"notes": ["The free electrons' plasma energy is 7.71 eV (8.5 across c and 5.7 along c). The plasmon is given for light polarised across c, where the crystal conducts best. With the transitions between bands, the lowest plasmon lies at 12.38 eV, where that polarisation's ε₁ rises through zero and ε₂, with the free electrons' part, is 0.76.", "Up to 8 eV, the mean ε₂ of the transitions between bands has a local peak of 114 at 0.6 eV. For light polarised across c, the ε₂ of the transitions between bands is already over 1 at 0.3 eV, the lowest energy that is looked at, so no onset is given. A clear window, in which it stays under 1 just above the plasmon, is looked for only where the plasmon lies under 5 eV.", "At 633 nm, by axis, ε is −33 + 18i across c and 7.0 + 42i along c. Depending on the polarisation, it reflects 86% across c and 63% along c, a contrast of 23 points.", "The absorption of a small sphere of it in water has no strong, clear peak between 0.5 and 5 eV, but rises to 86 μm² per μm³ by 5 eV. The sphere's plasmon needs ε₁ near −3.5 and a small ε₂.", "From 1.54 eV to 2.15 eV, ε₁ is negative for one polarisation and positive for another, and that is the widest of several such stretches. But to count as hyperbolic it has to be larger in size than ε₂ in both, and no such range is 0.05 eV wide. Within that stretch it comes nearest at 1.72 eV, where ε is −48 + 24i across c and 10 + 34i along c."]}, "run_times": {"this_property": ["r²SCAN single point with independent-particle optics (3 atoms, 1,372 k-points, 35 bands, k·p interpolation between the k-points): 35 s on 4 vCPUs (AMD EPYC)."]}}